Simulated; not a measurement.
{"step": "Ru(dmbd)(CO)* → Ru(CO)* + dmbd*", "abbreviations": {"dmbd": "2,3-dimethylbutadiene, C6H10"}, "face": "RuAl(110)", "about": "Part of a network of reactions for the thermal atomic layer deposition of RuAl on itself. The slab was cut from the crystal at rev-vdW-DF2's lattice (a = 2.993 Å), and is 6.3 Å thick, with its lowest 50% of atoms held and Al and Ru outermost. In rev-vdW-DF2 its surface energy is 42% above that of the lowest face that was tried, (100), at chemical potentials midway between those of the film's equilibria with its two neighbouring solids. In rev-vdW-DF2's tests of this slab with Cl, CO and an adatom, a finer k-mesh than the energies' moved an energy of adsorption by up to 0.007 eV (0.4%), a wider cell (where the site was the same) by 0.01 eV (0.6%), and more held layers by 0.05 eV (2.7%), where the percentages are of those energies' mean size. The clean slab has no moment in rev-vdW-DF2, but r²SCAN+rVV10 has a magnetic state that is 1 meV an atom lower, which isn't used.", "method": "Plane-wave PAW DFT in our DFT code. rev-vdW-DF2 made the structures and vibrations, from starts that learned potentials proposed, and r²SCAN+rVV10, optB88-vdW and RPBE are single points on those structures. optB88-vdW is close kin to rev-vdW-DF2, so their agreement shows little, and RPBE has no dispersion, so it binds large fragments too weakly. A star marks what is adsorbed. Each fragment is alone in its cell on a clean face, where a film that grows is crowded and rough. Energies are electronic, with no zero-point energy unless they say so. The slab is Al32Ru32, with its lowest 32 atoms held, in a cell of 1.01 nm² by 25 Å, with a dipole correction. Its k-mesh is 2×2 shifted for structures and 3×3 for energies, which are extrapolated from a Gaussian smearing of 0.2 eV. Each energy had a search for lower electronic states. rev-vdW-DF2's also tested for a magnet, and the other methods have spin only where it found one. Wavenumbers are with the slab held still, so by the reduced mass the stretch of a bond to one of its atoms is too low, by up to about half where that atom is much the lighter. Reactants and products are each at their lowest found, and apart, from runs that aren't among those timed here. Atoms count as bonded within 1.22 times the sum of their covalent radii plus 0.1 Å, and hollows of different stacking aren't told apart.", "search": "The learned potential PET-MAD began 32 scans, and refined the lowest, which it also tried at 24 other places. Another learned potential climbed from 32 copies of the lowest tops. DFT tried 4 of the lowest paths, and a lower one may exist. Moves between sites and conformers are taken to be faster than the step. One calculator jumped between all these structures, which is the likely cause of any warning on its trajectory's energy.", "known_errors": ["Against 15 barriers of small molecules on Ru, Rh, Ir and NiAl, derived from measurements (three are those of functionals that match molecular beams, one of them RPBE), the mean absolute error was 0.41 eV (46% of the mean size) in rev-vdW-DF2, 0.50 (55%) in r²SCAN+rVV10, 0.35 (39%) in optB88-vdW and 0.16 (18%) in RPBE. On average rev-vdW-DF2 put the 7 from the gas 0.56 eV (77%) too low, the 5 splittings on the surface 0.29 eV (31%) too low and the 3 recombinations 0.28 eV (22%) too high. In rev-vdW-DF2, 29 differences between them of over 0.2 eV (0.87 on average) were 58% off, and 86% had the right sign. So rev-vdW-DF2 missed our pass mark (0.2 eV and 25%, with differences under 50% off and 85% right in sign). RPBE met it. Trends between faces are barely tested. No measured case had a halogen, a precursor or a large ligand, or was on Mo or a silicide.", "In all 26 whole reactions that were checked against tabulated enthalpies (of metal halides, carbonyls and RuO₄), all four methods put the way from the gaseous precursor to the film too far uphill, by a mean 1.6 to 1.9 eV a molecule (47% to 57% of the mean size). Their spread doesn't show this error, and how it's shared among the steps is unknown.", "A random 162 steps were searched again on PET-MAD alone, about three times as hard and from another seed. In rev-vdW-DF2 its top was over 0.1 eV lower (about 14% of a typical barrier) in 24, and that much higher in 11. Only 10 of the lower ones were converged saddles that lead to the products, and those were at most 0.5 eV lower.", "As a test of the program alone, VASP made r²SCAN+rVV10 single points on the same structures for 1099 steps of smaller fragments without spin. Its barriers differed from our DFT code's by a mean 0.004 eV (0.6% of their mean size), and by at most 0.03."], "outcome": "The top is a saddle that was converged on DFT's forces, with a negative curvature along its mode. DFT relaxations from its two sides gave the structures before and after it. Those could stop at 0.05 eV/Å, so either may be a shelf and no true minimum.", "top_above_the_reactants_eV": {"rev-vdW-DF2": 1.0, "r²SCAN+rVV10": 1.13, "optB88-vdW": 0.92, "RPBE": 1.2, "range": "0.28 eV, 26% of their mean size (0.21 eV without RPBE)"}, "reaction_energy_eV": {"rev-vdW-DF2": 0.53, "r²SCAN+rVV10": 0.65, "optB88-vdW": 0.53, "RPBE": 0.76, "range": "0.23 eV, 37% of their mean size (0.12 eV without RPBE)", "signs": "agree"}, "rates": {"about": "By transition-state theory, at kT/h over the highest in free energy of the top and the two sides, with no tunnelling, diffusion or count of equivalent paths. Where two fragments meet, a constant is per site, and is to be multiplied by both coverages. The adsorbate's atoms vibrate harmonically on a rigid slab, with imaginary modes and those under 50 cm⁻¹ raised to that, which understates the entropy of what is loosely bound.", "°C": [200, 300, 400], "forward": {"rev-vdW-DF2_zero_point_change_to_the_top_eV": 0.0, "rev-vdW-DF2_prefactor_over_the_top_at_300_°C_per_s": "3.9e+12", "log10_rate_constant_per_s": {"rev-vdW-DF2": [2.0, 3.9, 5.2], "r²SCAN+rVV10": [0.6, 2.7, 4.2], "optB88-vdW": [2.9, 4.6, 5.8], "RPBE": [-0.2, 2.1, 3.7], "range": [3.1, 2.5, 2.1], "range_without_RPBE": [2.3, 1.9, 1.6]}}, "backward": {"rev-vdW-DF2_zero_point_change_to_the_top_eV": -0.01, "rev-vdW-DF2_prefactor_over_the_top_at_300_°C_per_s": "8.0e+12", "log10_rate_constant_per_s": {"rev-vdW-DF2": [8.0, 8.9, 9.5], "r²SCAN+rVV10": [7.9, 8.8, 9.4], "optB88-vdW": [8.9, 9.6, 10.1], "RPBE": [8.3, 9.1, 9.7], "range": [1.0, 0.8, 0.7], "range_without_RPBE": [1.0, 0.8, 0.7]}}}, "in_rev-vdW-DF2": {"apart": {"Ru(dmbd)(CO)*": "Ru to 2 Al and 2 Ru; C to 1 Ru; C to 1 Al and 2 Ru; O to 1 Ru", "Ru(CO)*": "Ru to 2 Al and 2 Ru; C to 1 Al and 2 Ru; O to 1 Ru", "dmbd*": "C to 1 Ru (×4)"}, "along_the_path": {"before": {"eV_against_the_top_on_the_structures_mesh": -0.64, "parting_Ru1–C6_Å": 2.47, "bonded": "Ru to 1 Al and 2 Ru; C to 1 Ru (×5)"}, "top": {"eV_against_the_top_on_the_structures_mesh": 0.0, "parting_Ru1–C6_Å": 2.57, "bonded": "Ru to 1 Al and 2 Ru; C to 1 Ru (×4)"}, "after": {"eV_against_the_top_on_the_structures_mesh": -0.48, "parting_Ru1–C6_Å": 3.76, "bonded": "Ru to 2 Al and 2 Ru; C to 1 Ru (×4)"}}, "at_the_top": {"bonds_to_the_slab_Å": {"Ru1–Ru(s)": [2.38, 2.62], "Ru1–Al(s)": [2.46], "C2–Ru(s)": [2.21], "C5–Ru(s)": [2.27], "C10–Ru(s)": [2.27], "C11–Ru(s)": [2.23]}, "own_bonds_Å": {"C2–C5": 1.43, "C5–C6": 1.52, "C5–C10": 1.5, "C10–C11": 1.43, "C10–C14": 1.52, "Ru1–C18": 1.86, "C18–O19": 1.17}, "bader_charge_e": -0.91, "bader_charges_e": {"Ru1": -0.16, "C2": -0.18, "C5": -0.09, "C6": -0.03, "C10": -0.09, "C11": -0.17, "C14": 0.02, "C18": 0.81, "O19": -1.12}, "work_function_eV": {"clean": 4.91, "with_it": 4.4}, "d_band_centre_of_the_bonded_atoms_when_clean_eV": -0.83, "largest_move_of_a_slab_atom_Å": 0.25, "wavenumbers_cm-1": "58i 41 47 74 92 115 136 174 198 244 300 308 331 348 356 365 381 424 445 459 471 496 562 690 718 740 879 913 923 939 958 975 983 1007 1139 1192 1283 1303 1311 1355 1387 1425 1428 1443 1458 1468 1890 2672 2799 2894 2934 2950 2992 3007 3015 3057 3097", "structure_Å": "Ru1 0.00 0.00 1.85; C2 4.13 -1.36 2.27; H3 5.21 -1.49 2.43; H4 3.55 -2.17 2.73; C5 3.57 -0.05 2.31; C6 2.26 0.06 3.08; H7 1.68 -0.89 2.98; H8 1.64 0.96 2.80; H9 2.44 0.19 4.16; C10 4.41 1.20 2.30; C11 5.84 1.12 2.25; H12 6.33 0.16 2.41; H13 6.39 1.94 2.71; C14 3.84 2.42 3.00; H15 4.52 3.28 2.88; H16 3.74 2.22 4.08; H17 2.85 2.73 2.62; C18 -1.40 -0.45 2.98; O19 -2.28 -0.72 3.70; Al(s) 0.95 -1.08 -0.14; Ru(s) -0.05 1.57 0.06; Ru(s) -1.70 -0.91 0.07; Ru(s) 3.45 -0.91 0.22; Ru(s) 5.16 1.56 0.18"}}, "run_times": ["a search for a fragment's poses with the learned potential PET-MAD (83 atoms): 832 s on 16 vCPUs (AMD EPYC).", "a search for a step's saddles with the learned potential PET-MAD (83 atoms): 1,930 s on 16 vCPUs (AMD EPYC).", "rev-vdW-DF2 search for a saddle and its ends in our DFT code, with the learned potential PET-MAD choosing the steps, 2 runs (83 atoms): 457 to 2,439 s each on 16 vCPUs (AMD EPYC, Intel Xeon).", "rev-vdW-DF2 relaxation of a slab in our DFT code (64 atoms): 22 s on 16 vCPUs (AMD EPYC).", "rev-vdW-DF2 single point on a slab in our DFT code, with a search for lower electronic states, 3 runs (64 to 83 atoms): 15 to 615 s each on 16 vCPUs (AMD EPYC, Intel Xeon).", "r²SCAN+rVV10 single point on a slab in our DFT code, with a search for lower electronic states, 2 runs (64 to 83 atoms): 109 to 202 s each on 16 vCPUs (AMD EPYC, Intel Xeon).", "optB88-vdW single point on a slab in our DFT code, with a search for lower electronic states, 2 runs (64 to 83 atoms): 29 to 68 s each on 16 vCPUs (AMD EPYC, Intel Xeon).", "RPBE single point on a slab in our DFT code, with a search for lower electronic states, 2 runs (64 to 83 atoms): 24 to 29 s each on 16 vCPUs (AMD EPYC).", "searches for saddles and their ends with a learned potential, and not DFT (83 atoms): 35 s on one shared H100.", "rev-vdW-DF2 force constants of an adsorbate by finite differences in our DFT code, 4 runs (83 atoms): 260 to 960 s each on 16 vCPUs (AMD EPYC, Intel Xeon)."]}